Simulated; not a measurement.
{"formula": "IrSn2", "space_group": "Fm-3m", "property": "relaxed structure and ground state", "method": {"name": "PBEsol", "program": "VASP 6.6.1", "in_general": "The crystal is relaxed with density functional theory in VASP, a plane-wave PAW code, using PBEsol, a GGA functional, with spin. DFT starts from a learned potential's guess (PET-MAD or PET-OMat) where that lies near the starting structure, and from the starting structure too where the guess goes far. A few collinear magnetic orders are tried wherever a moment survives, and the relaxation keeps the starting symmetry unless such an order lowers it. All this is at 0 K, for perfectly ordered crystals, without zero-point energy, spin–orbit coupling, a Hubbard U or long-range dispersion forces. VASP gives the energies, forces and stresses, and our own optimiser moves the atoms and the cell, with the stress corrected for the finite cutoff."}, "structure": {"cell": {"a": 6.346}, "sites": [["Ir", "4a", 0, 0, 0], ["Sn", "8c", 0.25, 0.25, 0.25]], "relaxed_in": "PBEsol", "starting_structure": "a measured one from the Crystallography Open Database", "before_relaxation": {"space_group": "Fm-3m", "cell": {"a": 6.338}, "sites": [["Ir", "4a", 0, 0, 0], ["Sn", "8c", 0.25, 0.25, 0.25]]}}, "values": {"volume_Å3_per_atom": 21.3, "density_g_per_cm3": 11.17, "formation_energy_eV_per_atom": -0.29, "band_gap_eV": 0.0, "magnetic_order": "none"}, "measured": ["Measured at an unlisted temperature: a = 6.338 Å (Wyckoff, Crystal Structures, volume 1, 1963; COD 9009019). The relaxed volume is 0.4% larger."], "notes_on_the_results": {"notes": ["Relaxed IrSn₂: space group Fm-3m, 3 atoms in the primitive cell, 21.30 Å³ per atom, 11.17 g/cm³", "Neighbours: Ir has 8 Sn at 2.75 Å [cube]. Sn has 4 Ir at 2.75 Å and 6 Sn at 3.17 Å.", "Formation energy: −0.290 eV per atom, from fcc Ir (space group Fm-3m) and white Sn (space group I4_1/amd; PBEsol puts this form 30 meV per atom lower than grey Sn).", "Magnetism: no moments. No lower state came from starting with parallel spins.", "Band gap (PBEsol): none, so it is a metal. The density of states at the Fermi level, averaged over about 0.1 eV, is 0.47 per eV per atom."]}, "run_times": {"this_calculation": ["VASP, PBEsol single point, 3 runs (3 atoms, light settings): from 10 s (4×4×4 k-mesh, spin-polarised) to 17 s (7×7×7 k-mesh, spin-polarised) on 16 vCPUs, summing to 37 s.", "The learned potential PET-OMat, finite-difference Hessian to precondition DFT's relaxation, 2 runs (3 atoms): 7 s each on 4 vCPUs (Intel Xeon).", "VASP, PBEsol relaxation, 2 runs (3 atoms, 3 steps): 28 s (7×7×7 k-mesh) and 45 s (12×12×12 k-mesh) on 16 vCPUs.", "VASP, PBEsol single point with band energies (3 atoms, 9×9×9 k-mesh, bands at 72 k-points): 20 s on 16 vCPUs (Intel Xeon).", "Together these used 36 vCPU-minutes."]}}